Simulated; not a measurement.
{"formula": "BaTeS3", "space_group": "Pna2_1", "property": "band gap", "method": {"name": "HSE06, without phonons or spin–orbit coupling, but for the values that name the coupling", "program": "dft", "known_error": "In our tests on 150 semiconductors to which it gave 1 to 4 eV, HSE06 missed the measured gap by 0.3 eV on average, and was up to about 1 eV too narrow in ionic ones."}, "notes": ["The change that spin–orbit coupling makes to the gap is from HSE06 made self-consistent with it.", "In our tests on 16 gaps under 4 eV, HSE06 with the coupling was 0.2 eV narrower than measured on average, and it can be 1 eV narrower in an ionic crystal."], "caution": "The crystal's structure or ground state is in some doubt; see the notes after the results.", "structure": {"cell": {"a": 7.886, "b": 6.919, "c": 10.451}, "sites": [["Ba", "4a", 0.1011, 0.041, 0], ["Te", "4a", 0.0539, 0.5334, 0.2191], ["S", "4a", 0.0012, 0.4054, 0.5002], ["S", "4a", 0.181, 0.8244, 0.2909], ["S", "4a", 0.2003, 0.8348, 0.7032]], "relaxed_in": "r²SCAN+rVV10", "starting_structure": "a calculated one from the Alexandria database"}, "values": {"band_gap_eV": 2.0, "gap_type": "direct", "valence_top_at": "Γ", "conduction_bottom_at": "Γ", "least_direct_gap_eV": 2.0, "band_gap_with_spin_orbit_eV": 1.87, "least_direct_gap_with_spin_orbit_eV": 1.87}, "ground_state": {"method": "r²SCAN+rVV10", "program": "dft", "energy_above_hull_meV_per_atom": 12, "band_gap_eV": 1.56, "band_gap_with_spin_orbit_eV": 1.44, "magnetic_order": "none"}, "notes_on_the_results": {"notes": ["The remaining notes are on the crystal's structure and ground state.", "The crystal lies 12 meV per atom above another structure of this formula, one from the Materials Project in space group Pnma."]}, "run_times": {"this_property": ["HSE06 single point with band energies (20 atoms, 24 k-points, bands at 3 k-points): 28 s on 32 vCPUs (AMD EPYC).", "HSE06 single point with band energies (20 atoms, 8 k-points, bands at 2 k-points): 25 s on 16 vCPUs (AMD EPYC).", "HSE06+SOC single point with band energies (20 atoms, 8 k-points, bands at 2 k-points): 94 s on 32 vCPUs (AMD EPYC).", "Together these used 72 vCPU-minutes."]}}